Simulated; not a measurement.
{"formula": "Rh2O3", "space_group": "Pbcn", "property": "effective masses", "method": {"name": "r²SCAN without spin–orbit coupling or phonons, as the bare bands' conductivity masses, averaged over each edge's carriers at 300 K", "program": "The DFT code and BoltzTraP2 26.3.1"}, "notes": ["A carrier's mass is the harmonic mean over directions.", "The distance to the next band is the least at one k-point, among the states within 0.1 eV of the edge.", "Coordinates of k are in the reciprocal axes of the conventional cell.", "The remaining notes are on the crystal's structure and ground state.", "The measured crystal that matches it was made under high pressure, and may be only metastable at normal pressure."], "caution": "Some of these results are doubtful; see the notes after them.", "values": {"electron_mass_mₑ": 1.4, "electron_masses_by_direction_mₑ": {"along a": 0.83, "along c": 2.0, "along b": 2.4}, "electron_density_of_states_mass_mₑ": 2.5, "effective_density_of_conduction_states_at_300_K_per_cm3": 1e+20, "conduction_bottom_at": "near k = (0, 0.17, 0)", "distance_to_the_next_conduction_band_eV": 0.0, "hole_mass_mₑ": 3.1, "hole_masses_by_direction_mₑ": {"along a": 3.0, "along b": 3.0, "along c": 3.5}, "hole_density_of_states_mass_mₑ": 4.3, "effective_density_of_valence_states_at_300_K_per_cm3": 2.2e+20, "valence_top_at": "near k = (0, 0.17, 0)", "distance_to_the_next_valence_band_eV": 0.01}, "structure": {"cell": {"a": 7.265, "b": 5.182, "c": 5.389}, "sites": [["Rh", "8d", 0.1063, 0.2497, 0.0308], ["O", "4c", 0, 0.5511, 0.25], ["O", "8d", 0.1512, 0.1063, 0.3871]], "relaxed_in": "r²SCAN", "starting_structure": "a measured one from the Crystallography Open Database"}, "ground_state": {"method": "r²SCAN", "program": "dft", "energy_above_hull_meV_per_atom": 0, "magnetic_order": "none"}, "notes_on_the_results": {"notes": ["The gap of these bands, 0.98 eV, is well under HSE06's with spin–orbit coupling, 2.55, but HSE06 can overstate the gaps of such compounds, so either may be the nearer.", "The remaining notes are on the crystal's structure and ground state.", "In our tests on compounds of Rh, Ir, Pd, Pt or Au with oxygen or a halogen, so narrow a gap in r²SCAN was typically 45 to 65% narrower than HSE06's, which may itself be too wide."], "on_the_method": {"known_error": "We have no test on bands as narrow as its holes', whose masses depend strongly on the functional, and whose real carriers often hop as small polarons."}}, "run_times": {"this_property": ["r²SCAN single point with band energies, 5 runs (20 atoms, 120 k-points): from 8 s (bands at 60 k-points) to 32 s (bands at 265 k-points) on 16 vCPUs (AMD EPYC), summing to 1.9 min.", "r²SCAN single point with band energies, 2 runs (20 atoms, 120 k-points): 15 s (bands at 1 k-point) and 20 s (bands at 14 k-points) on 4 vCPUs (AMD EPYC).", "BoltzTraP2, band interpolation and Boltzmann transport (20 atoms, 12 bands, 557 irreducible k-points): 24 s on 4 vCPUs (AMD EPYC).", "Together these used 35 vCPU-minutes."]}}